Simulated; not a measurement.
{"formula": "C16H17NO6", "space_group": "P-1", "property": "effective masses", "method": {"name": "r²SCAN+rVV10 without spin–orbit coupling or phonons, as the bare bands' conductivity masses, averaged over each edge's carriers at 300 K", "program": "The DFT code and BoltzTraP2 26.3.1"}, "notes": ["A carrier's mass is the harmonic mean over directions.", "The distance to the next band is the least at one k-point, among the states within 0.1 eV of the edge.", "A density-of-states mass gives the effective density of states at 300 K, and can lie under the conductivity mass where a band isn't parabolic.", "Values are capped at 50 mₑ. A heavier mass is only rough, and the interpolation's noise can make it far too light.", "Coordinates of k are in the reciprocal axes of the conventional cell."], "caution": "The crystal's structure or ground state is in some doubt; see the notes after the results.", "structure": {"cell": {"a": 7.154, "b": 10.274, "c": 11.607, "alpha": 115.68, "beta": 102.22, "gamma": 96.58}, "sites": [["C", "2i", 0.0406, 0.2147, 0.2731], ["C", "2i", 0.104, 0.0725, 0.2046], ["C", "2i", 0.1291, 0.3535, 0.8666], ["C", "2i", 0.1691, 0.3873, 0.9998], ["C", "2i", 0.2019, 0.4619, 0.8362], ["C", "2i", 0.2337, 0.3245, 0.369], ["C", "2i", 0.2513, 0.482, 0.3932], ["C", "2i", 0.2657, 1.0049, 0.6111], ["C", "2i", 0.2837, 0.5263, 0.0992], ["C", "2i", 0.317, 0.601, 0.9332], ["C", "2i", 0.3356, 0.5626, 0.2424], ["C", "2i", 0.3286, 0.1097, 0.2446], ["C", "2i", 0.3596, 0.6322, 0.0657], ["C", "2i", 0.3774, 0.9084, 0.6039], ["C", "2i", 0.4039, 0.0486, 0.1238], ["C", "2i", 0.4033, 0.0528, 0.3455], ["H", "2i", -0.0231, 0.2454, 0.1965], ["H", "2i", 0.0715, 0.7994, 0.6799], ["H", "2i", 0.0428, 0.2456, 0.7881], ["H", "2i", 0.1132, 0.3042, 0.0253], ["H", "2i", 0.1069, 0.9677, 0.5714], ["H", "2i", 0.1459, 0.5307, 0.4441], ["H", "2i", 0.2602, 0.3266, 0.4665], ["H", "2i", 0.3082, 0.7909, 0.5583], ["H", "2i", 0.3283, 0.1229, 0.6531], ["H", "2i", 0.3449, 0.0903, 0.0552], ["H", "2i", 0.3729, 0.6804, 0.9035], ["H", "2i", 0.3434, 0.1038, 0.4299], ["H", "2i", 0.3444, 0.9327, 0.2984], ["H", "2i", 0.3558, 0.9276, 0.0713], ["H", "2i", 0.3987, 0.5504, 0.4524], ["H", "2i", 0.4525, 0.7381, 0.144], ["H", "2i", 0.4357, 0.9206, 0.8455], ["O", "2i", -0.0008, 0.9497, 0.1308], ["O", "2i", 0.0588, 0.3055, 0.6105], ["O", "2i", 0.2082, 0.531, 0.6726], ["O", "2i", 0.2048, 0.4795, 0.2649], ["O", "2i", 0.3823, 0.2685, 0.308], ["O", "2i", 0.4795, 0.6558, 0.3269], ["N", "2i", 0.1539, 0.4301, 0.6965]], "relaxed_in": "r²SCAN+rVV10", "starting_structure": "a measured one from the Crystallography Open Database"}, "values": {"electron_mass_mₑ": 46, "electron_masses_by_direction_mₑ": {"at 3° from a": 18, "at 15° from c": "over 50", "normal to the ac plane": "over 50"}, "electron_density_of_states_mass_mₑ": 15, "effective_density_of_conduction_states_at_300_K_per_cm3": 1.4e+21, "conduction_bottom_at": "zone-boundary point k = (0, 0, 0.5)", "distance_to_the_next_conduction_band_eV": 0.08, "hole_mass_mₑ": 12, "hole_masses_by_direction_mₑ": {"at 15° from the normal to the bc plane": 6.2, "at 10° from c": 14, "at 6° from the normal to the ac plane": 41}, "hole_density_of_states_mass_mₑ": 7.8, "effective_density_of_valence_states_at_300_K_per_cm3": 5.4e+20, "valence_top_at": "zone-boundary point k = (0.5, 0.5, −0.5)", "distance_to_the_next_valence_band_eV": 0.0}, "ground_state": {"method": "r²SCAN+rVV10", "program": "dft", "energy_above_hull_meV_per_atom": 303, "magnetic_order": "none"}, "notes_on_the_results": {"notes": ["Electrons, whose edge lies at the zone-boundary point k = (0, 0, 0.5): 18.0 mₑ at 3° from a, 98 at 15° from c and 3800 normal to the ac plane, with a harmonic mean of 45.5. Their density-of-states mass, with all bands and valleys, is 14.8 mₑ. At the edge's own wavevector, the next band lies 0.27 eV higher. Among the states within 0.1 eV of the edge, that vertical distance falls to about 0.08 eV.", "The remaining notes are on the crystal's structure and ground state.", "Its volume ends 9% smaller than in the measured structure from which it began. The calculation leaves out thermal and zero-point expansion.", "In our tests on crystals of molecules, so narrow a gap in r²SCAN+rVV10 was typically 25 to 40% narrower than HSE06's, which may itself be too narrow."], "on_the_method": {"known_error": "We have no test on crystals of molecules or on bands as narrow as its electrons' and holes', whose masses depend strongly on the functional, and whose real carriers often hop as small polarons."}}, "run_times": {"this_property": ["r²SCAN+rVV10 single point with band energies, 5 runs (80 atoms, 18 k-points): from 13 s (bands at 1 k-point) to 2.4 min (bands at 320 k-points) on 16 vCPUs (Intel Xeon), summing to 6.5 min.", "BoltzTraP2, band interpolation and Boltzmann transport (80 atoms, 5 bands, 189 irreducible k-points): 3 s on 4 vCPUs (AMD EPYC).", "Together these used 1.7 vCPU-hours."]}}